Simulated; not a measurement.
{"formula": "Li4TiO4", "space_group": "Cmcm", "property": "Raman spectrum", "method": {"name": "harmonic modes at Γ, from force constants, Born charges and Raman tensors by perturbation theory in r²SCAN, with Placzek's formula for a powder's areas at 532 nm and 300 K, off resonance", "program": "The DFT code, with our own scripts for the modes, their symmetries and their areas", "known_error": "In our tests on 40 insulators, half of 110 measured Raman lines were met within 1.4%, and nine in ten within 7%; the line of largest area was the one that is measured strongest in 8 of 10 crystals (whose spectra we took from memory), and no efficiency was set against a measured one."}, "notes": ["Strongest means of largest area. Widths aren't calculated, and a narrow line may stand taller.", "Only a few kinds of bond are examined in naming a mode's motion, so it may also stretch others.", "The remaining notes are on the crystal's structure and ground state.", "In a wide-gap oxide of Ti, V, Nb, Ta, Mo or W, the gap in r²SCAN is typically 0 to 15% below the measured edge of absorption, by our tests."], "caution": "The crystal's structure or ground state is in some doubt; see the notes after the results.", "values": {"lines_allowed_by_symmetry": 27, "strongest_line_cm-1": 766, "strongest_line_percent_of_area": 47, "strongest_line_efficiency_1e-9_per_cm_per_sr": 90, "total_efficiency_1e-9_per_cm_per_sr": 190, "lines": [{"frequency_cm-1": 110, "symmetry": "B1g", "area_percent_of_strongest": 3, "kinetic_energy_and_motion": "O 80%, Li 20%; turns TiO₄ groups"}, {"frequency_cm-1": 153, "symmetry": "B3g", "area_percent_of_strongest": "<1", "kinetic_energy_and_motion": "Ti 48%, O 42%; shifts TiO₄ groups"}, {"frequency_cm-1": 198, "symmetry": "Ag", "area_percent_of_strongest": 2, "kinetic_energy_and_motion": "Ti 62%, O 36%; shifts TiO₄ groups"}, {"frequency_cm-1": 208, "symmetry": "B2g", "area_percent_of_strongest": 8, "kinetic_energy_and_motion": "O 78%, Li 22%; turns TiO₄ groups"}, {"frequency_cm-1": 210, "symmetry": "B1g", "area_percent_of_strongest": "<1", "kinetic_energy_and_motion": "Ti 59%, O 34%; shifts TiO₄ groups"}, {"frequency_cm-1": 261, "symmetry": "B1g", "area_percent_of_strongest": "<1", "kinetic_energy_and_motion": "Li 80%, O 20%"}, {"frequency_cm-1": 293, "symmetry": "Ag", "area_percent_of_strongest": 27, "kinetic_energy_and_motion": "O 83%, Li 16%; bends TiO₄ groups"}, {"frequency_cm-1": 295, "symmetry": "B2g", "area_percent_of_strongest": "<1", "kinetic_energy_and_motion": "Li 93%"}, {"frequency_cm-1": 303, "symmetry": "B3g", "area_percent_of_strongest": "<1", "kinetic_energy_and_motion": "O 69%, Li 18%; turns TiO₄ groups"}, {"frequency_cm-1": 357, "symmetry": "B2g", "area_percent_of_strongest": 28, "kinetic_energy_and_motion": "O 84%, Li 16%; bends TiO₄ groups"}, {"frequency_cm-1": 374, "symmetry": "B1g", "area_percent_of_strongest": "<1", "kinetic_energy_and_motion": "Li 71%, O 27%"}, {"frequency_cm-1": 379, "symmetry": "Ag", "area_percent_of_strongest": "<1", "kinetic_energy_and_motion": "Li 54%, O 45%"}, {"frequency_cm-1": 383, "symmetry": "B3g", "area_percent_of_strongest": 4, "kinetic_energy_and_motion": "O 65%, Li 30%"}, {"frequency_cm-1": 431, "symmetry": "B1g", "area_percent_of_strongest": "<1", "kinetic_energy_and_motion": "Li 65%, O 34%"}, {"frequency_cm-1": 441, "symmetry": "Ag", "area_percent_of_strongest": 5, "kinetic_energy_and_motion": "O 56%, Li 43%"}, {"frequency_cm-1": 477, "symmetry": "B3g", "area_percent_of_strongest": 4, "kinetic_energy_and_motion": "Li 66%, O 33%"}, {"frequency_cm-1": 478, "symmetry": "B2g", "area_percent_of_strongest": 1, "kinetic_energy_and_motion": "Li 78%, O 22%"}, {"frequency_cm-1": 503, "symmetry": "Ag", "area_percent_of_strongest": 7, "kinetic_energy_and_motion": "Li 84%"}, {"frequency_cm-1": 506, "symmetry": "B1g", "area_percent_of_strongest": "<1", "kinetic_energy_and_motion": "Li 62%, O 34%"}, {"frequency_cm-1": 522, "symmetry": "B3g", "area_percent_of_strongest": 1, "kinetic_energy_and_motion": "Li 71%, O 29%"}, {"frequency_cm-1": 533, "symmetry": "B2g", "area_percent_of_strongest": "<1", "kinetic_energy_and_motion": "Li 90%"}, {"frequency_cm-1": 553, "symmetry": "Ag", "area_percent_of_strongest": 4, "kinetic_energy_and_motion": "Li 96%"}, {"frequency_cm-1": 556, "symmetry": "B1g", "area_percent_of_strongest": 4, "kinetic_energy_and_motion": "Li 89%"}, {"frequency_cm-1": 676, "symmetry": "Ag", "area_percent_of_strongest": 8, "kinetic_energy_and_motion": "O 69%, Ti 29%; stretches Ti–O antisymmetrically"}, {"frequency_cm-1": 691, "symmetry": "B1g", "area_percent_of_strongest": "<1", "kinetic_energy_and_motion": "O 62%, Ti 33%; stretches Ti–O antisymmetrically"}, {"frequency_cm-1": 721, "symmetry": "B3g", "area_percent_of_strongest": 2, "kinetic_energy_and_motion": "O 61%, Ti 34%; stretches Ti–O antisymmetrically"}, {"frequency_cm-1": 766, "symmetry": "Ag", "area_percent_of_strongest": 100, "kinetic_energy_and_motion": "O 95%; stretches Ti–O symmetrically"}], "optical_modes_by_where_symmetry_allows_them": {"Raman": "8Ag + 8B1g + 5B2g + 6B3g", "infrared": "6B1u + 8B2u + 6B3u", "neither Raman nor infrared": "4Au"}, "mean_electronic_permittivity": 3.09}, "structure": {"cell": {"a": 7.884, "b": 7.357, "c": 6.12}, "sites": [["Li", "8e", 0.1593, 0, 0], ["Li", "8g", 0.1456, 0.2682, 0.25], ["Ti", "4c", 0, 0.6589, 0.25], ["O", "8f", 0, 0.2031, 0.5016], ["O", "8g", 0.1982, 0.5308, 0.25]], "relaxed_in": "r²SCAN", "starting_structure": "a calculated one from the Materials Project"}, "ground_state": {"method": "r²SCAN", "program": "dft", "energy_above_hull_meV_per_atom": 0, "magnetic_order": "none"}, "notes_on_the_results": {"notes": ["In the vibration at 766 cm⁻¹, with the largest move of an atom taken as 0.1 Å, the first-order changes of length include +0.06 to +0.11 Å for Ti–O (1.83 Å long) and −0.06 to 0.00 Å for Li–O (1.91 to 2.14 Å long, and changing most at 1.91).", "For the three strongest lines, the sites with at least 15% of the kinetic energy are: O1 (63%) and O2 (32%) in the Ag line at 766 cm⁻¹; O1 (77%) in the B2g line at 357 cm⁻¹; O2 (70%) in the Ag line at 293 cm⁻¹. An element's sites are numbered in the structure's order.", "A separate calculation of its harmonic spectrum, by frozen waves, found no imaginary mode at its own wavevectors.", "The remaining notes are on the crystal's structure and ground state.", "Learned potentials relaxed some other structures of this formula and put them higher, and DFT didn't calculate them, so one may still be lower."]}, "run_times": {"this_property": ["r²SCAN DFPT Γ-point phonons, permittivity and Born charges with their ground state (18 atoms, 54 k-points, further k-points of its own for the field's response): 22 s on 16 vCPUs (Intel Xeon).", "r²SCAN DFPT Raman tensors and χ⁽²⁾ with their ground state (18 atoms, 3×3×3 k-mesh, 4×4×4 k-mesh for the density and further k-points of its own for the field's response): 21 s on 16 vCPUs (Intel Xeon).", "Together these used 11 vCPU-minutes."]}}